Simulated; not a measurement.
{"formula": "Bi6TeO12", "space_group": "R-3", "property": "Bader charges", "method": {"name": "r²SCAN, with Bader's analysis of the density", "program": "our DFT code", "known_error": "In our tests on over 100 crystals, our DFT code's and VASP's mean charges of an element differed by 0.01 e in the median, and by about 0.3 e at most, in perchlorates, where our DFT code's match a calculation with all the electrons."}, "notes": ["A Bader charge is not an oxidation state: in a salt it's usually smaller, and in an alloy it also counts how the atoms share the space.", "Our own script averages the atoms' charges, and gives any maximum of the density on a bond between two like atoms of a non-metal or metalloid to those atoms.", "The values leave out spin–orbit coupling.", "The remaining notes are on the crystal's structure and ground state.", "With spin–orbit coupling a gap in r²SCAN is usually too narrow, so it needn't be nearer the real one than the gap without."], "structure": {"cell": {"a": 10.501, "c": 9.341}, "sites": [["Bi", "18f", 0.0459, 0.236, 0.6573], ["Te", "3a", 0, 0, 0], ["O", "18f", 0.0413, 0.1704, 0.8846], ["O", "18f", 0.0386, 0.1999, 0.3895]], "relaxed_in": "r²SCAN", "starting_structure": "a calculated one from the Open Quantum Materials Database"}, "values": {"mean_charges_e": {"Bi": 1.96, "Te": 3.42, "O": -1.27}, "mean_basin_volumes_Å3": {"Bi": 19.2, "Te": 8.8, "O": 14.5}}, "ground_state": {"method": "r²SCAN", "program": "our DFT code", "energy_above_hull_meV_per_atom": 12, "magnetic_order": "none"}, "notes_on_the_results": {"notes": ["The remaining notes are on the crystal's structure and ground state.", "Without spin–orbit coupling, a wide gap in r²SCAN of an oxide of Bi is typically within about 10% of the measured edge of absorption."]}, "run_times": {"this_property": ["Our DFT code, r²SCAN single point with Bader charges (19 atoms, 144 k-points): 6 s on 16 vCPUs (AMD EPYC)."]}}